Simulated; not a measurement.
{"formula": "GeVMoO6", "space_group": "Pc", "property": "a calculation that gave no result", "of": {"calculation": "magnetocrystalline anisotropy", "settings": {"functional": "r2SCAN", "self-consistent": false}}, "method": {"name": "magnetocrystalline anisotropy, for the crystal as relaxed in r²SCAN+U (U = 1 eV on V and 2.7 eV on Mo)", "program": "dft"}, "notes": ["The remaining notes are on the crystal's structure and ground state.", "The gap in r²SCAN+U may be too narrow, but a U on Mo or W can also open a gap in a crystal that is really a metal.", "r²SCAN+U can choose the wrong magnetic order, or give one to a crystal that really has none.", "A U can give moments to a compound with one d electron that really has none, as it does the metal SrVO₃, and VO₂, whose ions really pair.", "With a U, an order of the d orbitals can distort a crystal far more than it really does."], "structure": {"cell": {"a": 4.525, "b": 4.526, "c": 10.027, "beta": 116.26}, "sites": [["Ge", "2a", 0, 0.2483, 0], ["V", "2a", 0.3226, 0.2549, 0.3331], ["Mo", "2a", 0.6647, 0.2516, 0.6645], ["O", "2a", 0.0475, 0.4571, 0.843], ["O", "2a", 0.2899, 0.0378, 0.4919], ["O", "2a", 0.3537, 0.4352, 0.1621], ["O", "2a", 0.6463, 0.0575, 0.8391], ["O", "2a", 0.7045, 0.4502, 0.4959], ["O", "2a", 0.9787, 0.0583, 0.1631]], "relaxed_in": "r²SCAN+U (U = 1 eV on V and 2.7 eV on Mo)", "starting_structure": "a calculated one from the Alexandria database"}, "ground_state": {"method": "r²SCAN+U", "program": "dft", "energy_above_hull_meV_per_atom": 16, "magnetic_order": "antiferromagnetic"}, "notes_on_the_results": {"notes": ["The anisotropy is not settled, since second variation couldn't be solved, and self-consistent runs alone aren't made for an order of so low a symmetry. The finest k-mesh has 72 points, with a smearing of 0.05 eV.", "The remaining notes are on the crystal's structure and ground state.", "The crystal's relaxation began in space group P4_2nm with 18 atoms in the primitive cell, and didn't keep that symmetry."]}, "run_times": {"this_calculation": ["r²SCAN single point with force-theorem magnetic anisotropy, stopped by an error (18 atoms, 72 k-points, spin-polarised): 76 s on 16 vCPUs (AMD EPYC).", "r²SCAN single point (18 atoms, 72 k-points, spin-polarised): 33 s on 16 vCPUs (AMD EPYC).", "pymatgen, Ewald sums of magnetic dipoles: 1 s on 4 vCPUs (AMD EPYC).", "Together these used 29 vCPU-minutes."]}}